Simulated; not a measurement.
{"formula": "NbAgZn6", "space_group": "P4/mmm", "property": "orbital make-up of the electronic states", "method": {"name": "r²SCAN, with Löwdin's projections of the states", "program": "our DFT code", "known_error": "In our tests on 61 crystals, our DFT code and VASP agreed within 0.05 eV on a centre and 1 point on a share nine times in ten, but another choice of orbitals often changes a share by 10 to 60% of itself, and typically moves a centre by 0.1 eV, or by 0.3 for an early metal's d and 0.7 for a metal's p."}, "notes": ["Our DFT code projects the states on free atoms' orbitals, made orthogonal by Löwdin's method, and our own script averages over energy, so counts and shares are approximate.", "A shell's centre is the mean energy of the middle 80% of its filled states, over all its element's atoms, and its marks are the means around their 10% and 90% points. Its count includes its share of the bonds, so a formally empty shell has one too.", "In our tests against measurement (in arXiv:1505.05245 and arXiv:2007.11150), r²SCAN put the d states of Zn and Cd 1.6 to 3.2 eV too high.", "Energies are from the Fermi level, and states are counted down to −12 eV, or −17 for Nb 4d and Zn 3d. A shell may have gaps between its marks, so its centre is a mean and needn't be a level. Weight in a distant band can pull a mark far out, and the centre too.", "Densities of states are of both spins, and are converged to about 5%, except beside narrow peaks and in dips. Those at the Fermi level are averaged over about 0.1 eV, so beside a steep edge they take in its tail."], "caution": "Some of these results are doubtful; see the notes after them.", "structure": {"cell": {"a": 4.069, "c": 7.189}, "sites": [["Nb", "1a", 0, 0, 0], ["Ag", "1b", 0, 0, 0.5], ["Zn", "1c", 0.5, 0.5, 0], ["Zn", "1d", 0.5, 0.5, 0.5], ["Zn", "4i", 0, 0.5, 0.2526]], "relaxed_in": "r²SCAN", "starting_structure": "a calculated one from the Alexandria database"}, "values": {"filled_shells": {"Nb 4d": {"electrons_per_atom": 5.4, "centre_eV": -2.21, "lower_mark_eV": -6.1, "upper_mark_eV": -0.6}, "Ag 4d": {"electrons_per_atom": 9.8, "centre_eV": -5.91, "lower_mark_eV": -7.6, "upper_mark_eV": -4.9}, "Zn 3d": {"electrons_per_atom": 10.0, "centre_eV": -7.9, "lower_mark_eV": -8.5, "upper_mark_eV": -7.3}}, "states_at_the_fermi_level_per_eV_per_atom": 0.4, "mean_states_per_eV_per_atom_in_ranges_from_the_fermi_level": {"−1.5 to 0 eV": 0.3, "−0.3 to 0 eV": 0.27, "0 to 0.3 eV": 0.42, "0 to 1.5 eV": 0.42}, "shares_at_the_fermi_level_percent": {"Nb 4d": 34, "Ag 4d": 2, "Zn 3d": 2, "the rest": 61}, "states_at_the_fermi_level_per_eV_per_atom_of_its_element": {"Nb 4d": 1.1, "Ag 4d": 0.079, "Zn 3d": 0.012}}, "ground_state": {"method": "r²SCAN", "program": "our DFT code", "energy_above_hull_meV_per_atom": 65, "magnetic_order": "none"}, "notes_on_the_results": {"notes": ["Within 1.5 eV of the Fermi level the density of states, per eV and atom and averaged over about 0.1 eV, is highest (0.66) at +1.35 eV. Within 1.5 eV of the Fermi level it is lowest (0.20) at −0.30 eV.", "The rest of the states lies in shells that aren't named, such as most elements' outer s, or in no orbital, as between the atoms. At the Fermi level it is so large that the named shells are a poor description. Most metals' empty p shells aren't projected on, so their neighbours' counts and shares take in part of that weight."]}, "run_times": {"this_property": ["Our DFT code, r²SCAN single point with density of states (8 atoms, 405 k-points, 2,304-point k-mesh for the density of states): 25 s on 4 vCPUs (AMD EPYC)."]}}